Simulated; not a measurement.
{"formula": "Dy2Cr2C3", "space_group": "C2/m", "property": "phonon-limited electrical resistivity", "method": {"name": "An attempt at harmonic phonons and their coupling to the electrons by linear response in r²SCAN, without spin–orbit coupling, and then at the Boltzmann equation, whose result our own script scales to the converged plasma energy", "program": "our DFT code", "known_error": "In our tests it gave 0.35 to 1.6 times the measured resistivities of 37 compounds, and typically 0.85 times, but no crystal in those tests has 4f moments."}, "notes": ["The 4f moments of Dy, which would scatter the carriers too, are left out.", "The remaining notes are on the crystal's structure and ground state.", "Dy is calculated as trivalent, with its 4f electrons held in the core, so their moment and levels are left out. Its PAW file is pslibrary's, regenerated with an added f projector that was set by agreement with VASP.", "r²SCAN can give a metal moments that are too large, or that the real one lacks, and can choose the wrong order."], "caution": "Some of these results are doubtful; see the notes after them.", "structure": {"cell": {"a": 10.382, "b": 3.387, "c": 5.54, "beta": 105.72}, "sites": [["Dy", "4i", 0.3944, 0, 0.6828], ["Cr", "4i", 0.1563, 0, 0.8901], ["C", "2a", 0, 0, 0], ["C", "4i", 0.2869, 0, 0.2287]], "relaxed_in": "r²SCAN", "starting_structure": "a calculated one from the Materials Project"}, "values": {"resistivity_300K_microohm_cm": null}, "ground_state": {"method": "r²SCAN", "program": "our DFT code", "energy_above_hull_meV_per_atom": 0, "magnetic_order_without_4f_moments": "antiferromagnetic"}, "notes_on_the_results": {"notes": ["No value is given. The ground state has moments, which a run in PBEsol didn't keep, and this calculation is of the crystal without them.", "The run's numbers follow all the same. They may be far off.", "Our DFT code relaxed the crystal again in r²SCAN, where its volume is 0.8% smaller. Linear response gave its harmonic phonons and their coupling to the electrons, on a mesh that stands for a supercell 12 Å wide. The electrons' smearing of 0.4 eV, with which the phonons were calculated, can hide a weak charge-density wave. For the sums over the Fermi surface, the phonons and their coupling were interpolated onto a much denser mesh.", "By the Boltzmann equation, phonons give a perfect crystal 85.2 μΩ cm at 300 K, as the inverse of its mean conductivity. Its principal values are 63.2 along b, 81.7 at 30° to a and 140 at 45° to c.", "Carriers, in r²SCAN: a plasma energy of 2.65 eV, 0.58 states per eV per atom at the Fermi level, and a root mean square speed of 0.25 × 10⁶ m/s. The plasma energy is a root mean square over directions. Its principal values are 2.10 at 41° to c, 2.73 at 25° to a and 3.04 along b.", "Scattering: λ = 0.58, and λ_tr = 0.63 with each collision counted by how much it turns the current. Half of λ_tr comes from phonons under 24.8 meV. The lifetime, by Drude's formula, is 8.15 fs.", "In μΩ cm, the resistivity is 1207 λ_tr over the square of the plasma energy in eV, times 0.83 for how fully 300 K excites the phonons, and times 0.96 for the rest: the current favours the states that scatter least, and the bands change within kT of the Fermi level. With only the temperature and the phonons' excitation changed, as in Ziman's formula, it rises by 0.437% per K at 300 K, and falls to 9.49 μΩ cm at 77 K, where that formula errs high. Half of the resistivity at 77 K comes from phonons under 12.2 meV.", "The mean free path, weighted by the current, is 2.36 nm. That is so short that a real crystal's resistivity would begin to saturate, below this value. A square wire 8 nm wide along b, the best of three directions at right angles, would have 77.7 μΩ cm, if its walls scatter every electron diffusely. Wires in other directions may differ: in our two tests on cubic metals, they gave up to 7% more in NiAl, and about twice as much in ReO₃.", "By Drude's formula, the resistivity is scaled from the plasma energy on the Fermi surface's mesh to the converged one. The mean free path isn't scaled, and its change with the mesh isn't given. With an eighth of the points on the mesh for the Fermi surface, the resistivity comes out within 1%, and the wire's differs by 1%. The full mesh's density of states is within 3% of the converged one. The phonons' own mesh wasn't refined. At q = (0, 0, 0.5), q = (0.5, 0.5, 0) and q = (1, 0, −0.5) in the reciprocal axes of the cell that is given, where a distortion would double the primitive cell, the phonons are merely interpolated, so an instability there could be missed."]}, "run_times": {"this_property": ["Our DFT code, r²SCAN single point (7 atoms, 108 k-points): 10 s on 4 vCPUs (Intel Xeon).", "Our DFT code, r²SCAN single point (7 atoms, 972 k-points): 23 s on 16 vCPUs (Intel Xeon).", "Our DFT code, r²SCAN relaxation (7 atoms, 432 k-points, 6 steps): 12 s on 16 vCPUs (Intel Xeon).", "Our DFT code, r²SCAN DFPT electron–phonon coupling with its ground state, Boltzmann resistivity and Eliashberg equations (7 atoms, 432 k-points, 16-point q-mesh, 8,192-point fine k- and q-mesh): 66 min on 60 vCPUs (Intel Xeon).", "Together these used 67 vCPU-hours."]}}